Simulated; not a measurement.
{"formula": "RhCuB", "space_group": "Fdd2", "property": "relaxed structure and formation energy", "method": {"name": "r²SCAN", "program": "dft", "known_error": "On alloys and other crystals with few anions or none in our tests, it missed measured formation enthalpies by 0.05 eV per atom and volumes by 1.5% on average. Its competing phases and elements may have used any of our builds. Put on one zero, their energies agreed within 0.13 meV per atom in nine of ten, but about one magnetic run in fifty ended in another state."}, "notes": ["A learned potential took the relaxation's first steps, and DFT finished it. No distortion of lower symmetry was looked for, except any that an order of spins or orbitals brings, so the crystal may be unstable against one.", "The hull is built from a list of measured and predicted phases of these elements, in the same method. Most of those were relaxed by a learned potential and then loosely by DFT, which in a few left the potential's cell as it was.", "In our tests the cohesive energies of 22 transition metals missed by 0.4 eV per atom on average, and a compound carries its elements' errors in proportion.", "The states at the Fermi level are averaged over about 0.1 eV.", "The formation energy is relative to fcc Rh, fcc Cu and α-rhombohedral B.", "Our list of phases has no other structure of this formula, so none was compared."], "structure": {"cell": {"a": 8.515, "b": 9.864, "c": 6.472}, "sites": [["Rh", "16b", 0.0205, 0.1358, 0], ["Cu", "16b", 0.0822, 0.1166, 0.5804], ["B", "16b", 0.0561, 0.2305, 0.2752]], "relaxed_in": "r²SCAN", "before_relaxation": {"source": "a calculated one from the Alexandria database", "space_group": "Fdd2", "cell": {"a": 8.605, "b": 9.936, "c": 6.521}, "sites": [["Rh", "16b", 0.0208, 0.1357, 0], ["Cu", "16b", 0.0837, 0.1174, 0.5811], ["B", "16b", 0.0562, 0.2301, 0.2762]]}}, "values": {"formation_energy_eV_per_atom": -0.236, "energy_above_hull_meV_per_atom": 55, "cohesive_energy_eV_per_atom": 5.41, "band_gap_eV": 0.0, "states_at_fermi_level_per_eV_per_atom": 0.23, "unenhanced_sommerfeld_coefficient_mJ_per_K2_per_mol_of_atoms": 0.54, "density_g_per_cm3": 8.66, "volume_Å3_per_atom": 11.32, "magnetic_order": "none", "dimensions_of_bonding": 3, "is_polar": true, "nearest_neighbours_Å": {"Rh–B": 2.03, "Cu–B": 2.16}, "neighbours": {"Rh": "4 B at 2.03 to 2.16 Å, 5 Cu at 2.65 to 2.87 Å and 3 Rh (2 at 2.68 and 1 at 2.70 Å)", "Cu": "3 B (1 at 2.16, 1 at 2.28 and 1 at 2.29 Å), 5 Rh at 2.65 to 2.87 Å and 3 Cu (2 at 2.68 and 1 at 2.69 Å)", "B": "4 Rh at 2.03 to 2.16 Å and 3 Cu (1 at 2.16, 1 at 2.28 and 1 at 2.29 Å)"}, "lowest_mixture_of_other_formulas": [{"formula": "RhB", "space_group": "P6_3/mmc", "share_of_atoms": 0.667, "formation_energy_eV_per_atom": -0.435, "structure_is_from": "the Materials Project"}, {"formula": "Cu", "share_of_atoms": 0.333}], "energy_above_that_mixture_meV_per_atom": 55}, "notes_on_the_results": {"notes": ["The relaxed crystal is itself among the listed phases, one built by analogy with a form of IrCuB.", "No lower state came from starting with parallel spins.", "Its electrons could fill whole bands, but these overlap the next by at least 0.87 eV."]}, "run_times": {"relaxation_and_ground_state": ["The learned potential PET-MAD, first guess at the structure, which DFT may not use (12 atoms): 15 s on 4 vCPUs (Intel Xeon).", "r²SCAN single point, 4 runs (12 atoms): from 16 s (72 k-points, spin-polarised) to 39 s (256 k-points, spin-polarised, light settings) on 4 vCPUs (Intel Xeon), summing to 1.8 min.", "r²SCAN single point (12 atoms, 9×9×9 k-mesh): 14 s on 16 vCPUs (AMD EPYC).", "r²SCAN relaxation, 2 runs (12 atoms): 15 s (288 k-points, 6 steps) and 23 s (9×9×9 k-mesh, 4 steps) on 16 vCPUs (AMD EPYC).", "r²SCAN single point with band energies (12 atoms, 360 k-points, bands at 254 k-points): 20 s on 16 vCPUs (AMD EPYC).", "Together these used 27 vCPU-minutes."]}}